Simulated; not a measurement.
{"material": "amorphous Zn₅₉In₄₁ oxide", "nominal_atomic_percent": {"In": 18.59, "O": 54.65, "Zn": 26.76}, "how_its_cells_were_made": "The learned potential PET-MAD-S 1.6 cooled 6 melts of about 97 atoms (starting temperature 2800 to 3500 K) at 64 to 190 K/ps, with its pressure corrected to DFT's, to 45% of their starting temperature, and then to 300 K in a few ps. VASP, in r²SCAN+rVV10 without spin, then relaxed each glass's atoms and volume at 0 K. Springs kept the hot anions from pairing. So fast a quench leaves more disorder than a real glass has, and the composition may really crystallise or unmix.", "cell": "Number 6 of 6. One cell's values scatter about the glass's.", "atoms_in_the_cell": {"In": 18, "O": 53, "Zn": 26}, "structure": {"method": "A learned potential's quench, last relaxed in r²SCAN+rVV10 by our DFT code.", "cubic_cell_side_angstrom": 10.777, "positions_angstrom": {"In": [[5.92, 1.67, 8.36], [6.42, 4.66, 9.27], [0.63, 2.34, 10.76], [0.27, 9.39, 6.61], [9.54, 3.48, 3.17], [3.22, 1.2, 5.99], [7.27, 5.31, 3.6], [4.26, 10.47, 3.48], [7.4, 7.37, 0.67], [4.04, 7.67, 9.98], [3.27, 10.41, 8.7], [6.73, 2.11, 1.43], [0.21, 8.79, 9.99], [2.5, 7.15, 7.0], [4.55, 5.37, 1.41], [1.52, 5.39, 10.43], [8.02, 6.99, 6.5], [8.55, 3.88, 6.7]], "O": [[2.56, 9.25, 10.27], [9.86, 0.26, 6.57], [7.08, 2.75, 10.12], [2.32, 0.36, 4.3], [4.8, 9.03, 4.8], [6.32, 6.22, 1.98], [2.17, 5.58, 8.43], [7.95, 5.63, 10.3], [10.66, 4.23, 9.9], [5.12, 0.64, 1.82], [0.02, 2.26, 4.23], [5.0, 3.55, 8.08], [9.57, 8.09, 5.55], [9.49, 5.82, 7.56], [3.94, 8.42, 8.0], [1.66, 8.38, 5.48], [2.53, 3.5, 3.83], [2.53, 3.4, 10.28], [9.73, 2.66, 1.24], [8.9, 4.72, 4.84], [5.01, 5.84, 10.13], [5.67, 4.32, 4.55], [7.07, 8.74, 7.17], [0.69, 7.33, 3.09], [5.91, 8.64, 10.49], [0.73, 8.1, 8.15], [7.05, 7.16, 4.64], [2.89, 6.55, 0.68], [9.07, 5.28, 2.16], [4.56, 0.87, 9.91], [7.43, 0.24, 8.65], [4.06, 6.16, 6.01], [0.1, 10.08, 0.72], [8.78, 8.28, 9.88], [4.7, 0.29, 7.21], [10.41, 1.15, 9.44], [7.3, 2.19, 6.66], [7.74, 0.32, 0.8], [1.21, 5.49, 5.71], [2.54, 2.98, 6.71], [8.53, 8.32, 2.15], [7.76, 10.75, 4.76], [1.76, 0.23, 7.39], [2.03, 1.44, 1.33], [10.51, 3.24, 7.01], [4.84, 1.48, 4.56], [0.03, 6.84, 0.07], [6.95, 5.26, 7.28], [4.88, 3.33, 1.61], [10.21, 10.09, 3.48], [2.84, 9.25, 2.47], [7.53, 2.76, 3.21], [3.81, 6.23, 3.23]], "Zn": [[8.6, 1.13, 9.99], [0.2, 1.49, 7.65], [9.26, 10.17, 1.74], [2.47, 7.35, 2.43], [5.27, 9.21, 6.61], [7.3, 9.13, 9.04], [9.11, 4.32, 0.37], [5.27, 4.65, 6.4], [3.08, 3.74, 8.4], [6.76, 1.75, 4.78], [2.91, 5.23, 4.65], [1.24, 9.41, 3.75], [4.46, 3.15, 3.6], [0.45, 4.96, 7.63], [5.79, 10.44, 0.34], [1.07, 3.45, 5.48], [0.17, 6.88, 4.89], [1.66, 1.84, 3.19], [9.46, 6.46, 9.35], [9.66, 0.7, 4.64], [7.9, 10.75, 6.74], [8.36, 8.87, 4.1], [3.75, 2.08, 0.53], [1.98, 10.27, 1.1], [10.04, 7.01, 1.92], [5.05, 7.16, 4.49]]}}, "density": {"method": "The volume that VASP's r²SCAN+rVV10 gave after the learned potential's quench.", "known_error": "It was 4% from the measured density (root mean square) in 45 oxide glasses and dense films.", "g_per_cm3": 6.12}, "thermal_conductivity": {"method": "Calculated by the harmonic theory of Allen and Feldman, in r²SCAN+rVV10 without spin, by our plane-wave PAW DFT code. That relaxed the cell's atoms again at its volume, to 0.003 eV/Å, and found its force constants by perturbation theory, at 500 eV and Γ. They were interpolated to 4×4×4 wavevectors, with the long-ranged forces of the Born charges. A mode's diffusivity sums its couplings to the others by the heat flux, and we gave that sum's delta function a Gaussian's standard deviation of 0.94 meV, which is four spacings of the lower half of the modes. The modes have Bose–Einstein statistics, and the structure is frozen at every temperature. Anharmonicity, the long free paths of sound waves, any electrons' heat and a film's interfaces are left out.", "known_error": "It usually reads low, and it failed its check on films. For about 55 bulk oxide glasses at room temperature, it gave a median 0.8 of the measured value, and 0.65 to 1.1 for eight in ten. About a quarter of those were measured as diffusivities, which we multiplied by our own heat capacities. For 19 oxide and nitride films the median was 0.8 too, but that range was 0.5 to 1.6, and it predicted the changes between one laboratory's films no better than assuming none. In–Zn and In–Ga–Zn oxides read 0.45 to 0.75, and no oxide of Hf or Zr could be checked. Other temperatures are nearly unchecked, and the cold values can be much lower still, as Si₃N₄'s was at 100 K.", "at_300_k_w_per_m_k": 0.786, "along_x_y_and_z_at_300_k_w_per_m_k": [0.758, 0.755, 0.843], "by_temperature_w_per_m_k": {"100 K": 0.477, "150 K": 0.605, "200 K": 0.69, "250 K": 0.747, "300 K": 0.786, "400 K": 0.832, "500 K": 0.857, "600 K": 0.871}}, "dielectric_response": {"method": "Perturbation theory in r²SCAN+rVV10 by our DFT code, on a shifted 2×2×2 mesh, with the ions' part from the harmonic modes at Γ. One soft mode can dominate that part in a cell.", "known_error": "These weren't themselves checked against measurements. In 356 oxide cells both constants were a median 2% above those of a method in VASP, whose static constant erred by about 25% against measured oxides. That one was 1.6 to 1.8 times too high for five of nine films with much La or Zr, and only 0.4 to 0.6 of the four highest measured constants, those of Nb₂O₅, SrTa₂O₆, LaLuO₃ and a bismuth borate.", "electronic_dielectric_constant": 4.53, "static_dielectric_constant": 14.7, "mean_born_charges_e": {"In": 3.12, "O": -2.1, "Zn": 2.13}}, "notes_on_the_results": {"remarks": ["1 of the 6 melts showed Bragg peaks at first, and ended amorphous only when cooled again, faster."]}, "run_times": ["r²SCAN+rVV10 relaxation, perturbation theory with a field and Allen–Feldman sums in our DFT code (97 atoms): 666 s on 16 vCPUs (AMD EPYC)."]}